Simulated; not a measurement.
{"formula": "RbH2PO4", "space_group": "I-42d", "property": "elastic stiffness", "method": {"name": "r²SCAN, from the stresses under small strains with the atoms relaxed, at 0 K", "program": "dft", "known_error": "In our tests of r²SCAN on semiconductors and insulators without moments, the bulk modulus was typically 6% from the measured one (167 crystals), and the shear modulus 4%, mostly too high (57)."}, "notes": ["The remaining notes are on the crystal's structure and ground state.", "A real form can lie above another if it is made at high pressure or temperature. DFT can also misrank two forms, as r²SCAN puts rutile above anatase, and hcp Co above bcc.", "The gap in r²SCAN is typically 20 to 30% too narrow, by our tests."], "caution": "Some of these results are doubtful; see the notes after them.", "values": {"bulk_modulus_GPa": null, "shear_modulus_GPa": null, "young_modulus_GPa": null, "poisson_ratio": null, "elastically_stable": null, "elastic_constants_GPa": null, "density_g_per_cm3": 2.91}, "measured": ["Measured: density 2.8 g/cm³ (tetragonal, single crystal, 298 K).", "Measured: density 2.805 g/cm³ (single crystal)."], "structure": {"cell": {"a": 7.565, "c": 7.265}, "sites": [["Rb", "4a", 0, 0, 0], ["H", "8d", 0.3639, 0.25, 0.125], ["P", "4b", 0, 0, 0.5], ["O", "16e", 0.0916, 0.6406, 0.8711]], "relaxed_in": "r²SCAN", "starting_structure": "a calculated one from the Materials Project"}, "ground_state": {"method": "r²SCAN", "program": "dft", "energy_above_hull_meV_per_atom": 10, "magnetic_order": "none"}, "notes_on_the_results": {"notes": ["A strain of about 1% moves atoms by up to 0.24 Å, and that cell ends about 10 meV per atom below the relaxed crystal. So the crystal is unstable, or only a small barrier keeps it from a lower structure, and there are no reliable elastic constants. Atoms of the site H move furthest, one of them roughly along b, under the strain ε₃ = +1%, ε₆ = −1.5% (x along a and y in the plane of a and b).", "A linear fit to the stresses all the same gives, in GPa, C₁₁ = 78.9, C₁₂ = −9.9, C₁₃ = 17.2, C₃₃ = 57.7, C₄₄ = 9.8, C₆₆ = 6.7 (atoms relaxed under strains of about 1%, x along a and y in the plane of a and b). Hill's mean of those gives a bulk modulus of 29.4 GPa and a shear modulus of 14.8 GPa. These numbers may be far off, and don't count as results.", "That fit includes the lower structure's stress, so its numbers aren't this crystal's.", "The remaining notes are on the crystal's structure and ground state.", "The crystal lies 10 meV per atom above another structure of this formula, one from the Materials Project in space group Fdd2."]}, "run_times": {"this_property": ["r²SCAN relaxation in a fixed cell for the elastic constants, 4 runs (16 atoms, 5×5×5 k-mesh): from 23 s (11 steps) to 65 s (9 steps) on 16 vCPUs (AMD EPYC), summing to 2.5 min."]}}